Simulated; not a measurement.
{"formula": "BaAs", "space_group": "C2/m", "property": "refractive index and optical absorption", "method": {"name": "r²SCAN+rVV10 by independent particles, moved to HSE06's gap, without excitons, local fields, phonons or spin–orbit coupling", "program": "dft", "known_error": "In our tests on 54 crystals with direct gaps over 1.2 eV, it missed the refractive index measured below the gap by 3% on average, while Abbe numbers were about a quarter too high, and absorption near the edge was often only half the measured."}, "notes": ["Local fields, which are strong in a molecule or a molecular ion, would lower the index most along its bonds, and can halve the birefringence.", "Coordinates of k are in the reciprocal axes of the conventional cell."], "caution": "The crystal's structure or ground state is in some doubt; see the notes after the results.", "values": {"refractive_index_at_long_wavelengths": 3.21, "electronic_permittivity": 10.3, "refractive_index_at_589_nm": 3.24, "refractive_index_at_589_nm_by_polarisation": {"along b": 3.03, "nearly perpendicular to the ab plane": 3.13, "at 4° from a": 3.57}, "birefringence_at_long_wavelengths": 0.406, "birefringence_at_589_nm": 0.546, "abbe_number": null, "onset_of_direct_absorption_at_1_per_μm_eV": 0.81, "onset_above_band_gap_eV": 0.37, "onset_of_direct_absorption_at_10_per_μm_eV": 1.51, "direct_absorption_at_589_nm_per_μm": 15, "efficiency_of_an_ideal_solar_cell_0.5_μm_thick_by_direct_absorption_percent": 9.8}, "structure": {"cell": {"a": 11.557, "b": 4.567, "c": 5.058, "beta": 99.04}, "sites": [["Ba", "4i", 0.1262, 0, 0.2301], ["As", "4i", 0.4115, 0, 0.3236]], "relaxed_in": "r²SCAN+rVV10", "starting_structure": "a calculated one from the Alexandria database"}, "ground_state": {"method": "r²SCAN+rVV10", "program": "dft", "energy_above_hull_meV_per_atom": 38, "magnetic_order": "none"}, "notes_on_the_results": {"notes": ["Every transition is moved up by 0.23 eV, which makes the least direct gap 0.47 eV, as in HSE06. The band gap in HSE06 is 0.44 eV, and without phonons nothing is absorbed between the two.", "The transition across r²SCAN+rVV10's least direct gap, at a point near k = (0.93, 0, −0.03), is weak: its Kane energy 2|p|²/m is 0.03 eV, as a mean over polarisations. The first transition at that point whose mean Kane energy is 1 eV or more lies 1.70 eV higher.", "Direct absorption that is under 1 per μm, but can still matter in a thick piece, begins at the least direct gap of 0.47 eV.", "Some polarisation reaches 1 per μm at 0.54 eV, and at 1.19 eV all of them do, a spread of 0.65 eV. The first polarisation lies along b and the last at 21° from c, 90° apart.", "Up to 7 eV, the mean ε₂, smoothed by 0.1 eV, has a peak of 15 at 4.1 eV.", "Light of 589 nm lies above the direct gap, so the index there is the real part of a complex one, which we haven't tested and which can change fast with the wavelength. The mean index doesn't rise from 656 nm to 486, where it is 3.35 and 3.33, so it has no Abbe number.", "Sunlight (AM1.5G) offers 66.8 mA/cm² above the band gap of 0.44 eV, of which a film 500 nm thick on a mirror, with no reflection at its front, absorbs 57.7. With only the radiative loss of a perfect absorber with that gap, a film's efficiency would be 9.8%.", "The onsets share the error of HSE06's gap. In our tests on 27 semiconductors to which it gave under 1 eV, HSE06 missed the measured gap by 0.2 eV on average.", "The remaining notes are on the crystal's structure and ground state.", "Another structure of this formula, one built by analogy with a form of SrAs, in space group P-62m, lies 37 meV per atom below the crystal.", "In r²SCAN+rVV10, a gap as narrow as this crystal's is often half the real one, or less."]}, "run_times": {"this_property": ["HSE06 single point with band energies, 4 runs (4 atoms, 120 k-points): from 10 s (bands at 7 k-points) to 12 s (bands at 6 k-points) on 16 vCPUs, summing to 46 s.", "r²SCAN+rVV10 single point with independent-particle optics (4 atoms, 240 k-points, 120-point k-mesh for the optics, 59 bands, k·p interpolation between the k-points): 49 s on 4 vCPUs (Intel Xeon).", "r²SCAN+rVV10 single point with independent-particle optics (4 atoms, 240 k-points, 1 k-point for the optics, 17 empty bands): 37 s on 4 vCPUs (Intel Xeon).", "Together these used 18 vCPU-minutes."]}}